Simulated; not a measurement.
{"formula": "Cs2TlInCl6", "space_group": "Fm-3m", "property": "band gap", "method": {"name": "HSE06, without phonons or spin–orbit coupling, but for the values that name the coupling", "program": "dft", "known_error": "In our tests on 31 oxides and halides of Zn, Cd, Ga, In, Ge, Sn or Sb, HSE06's gap was nearly always narrower than the measured one, by 0.55 eV on average."}, "notes": ["HSE06's band edges were sought on its k-mesh, at points where the ground state's bands lie at or near their edges, and where its own levels pointed to a narrower gap. So a place that symmetry doesn't fix is usually taken from those bands, and is only rough.", "The change that spin–orbit coupling makes to the gap is from HSE06 made self-consistent with it.", "In our tests on five halides of Tl or Pb, HSE06's gap with the coupling was 0.4 to 1.0 eV narrower than the measured one.", "Coordinates of k are in the reciprocal axes of the conventional cell."], "values": {"band_gap_eV": 3.24, "gap_type": "indirect", "valence_top_at": "X", "conduction_bottom_at": "L", "least_direct_gap_eV": 3.96, "least_direct_gap_at": "near k = (0.71, 0.54, 0.25)", "band_gap_with_spin_orbit_eV": 3.15, "least_direct_gap_with_spin_orbit_eV": 3.88}, "structure": {"cell": {"a": 10.981}, "sites": [["Cs", "8c", 0.25, 0.25, 0.25], ["Tl", "4a", 0, 0, 0], ["In", "4b", 0.5, 0.5, 0.5], ["Cl", "24e", 0.271, 0, 0]], "relaxed_in": "r²SCAN+rVV10", "starting_structure": "a calculated one from the Materials Project"}, "ground_state": {"method": "r²SCAN+rVV10", "program": "dft", "energy_above_hull_meV_per_atom": 18, "band_gap_eV": 2.77, "band_gap_with_spin_orbit_eV": 2.69, "magnetic_order": "none"}, "run_times": {"this_property": ["HSE06 single point with band energies, 2 runs (10 atoms): 9 s (16 k-points, bands at 2 k-points) and 22 s (3×3×3 k-mesh, bands at 4 k-points) on 16 vCPUs (Intel Xeon).", "HSE06+SOC single point with band energies (10 atoms, 16 k-points, bands at 2 k-points): 31 s on 16 vCPUs (AMD EPYC).", "Together these used 17 vCPU-minutes."]}}